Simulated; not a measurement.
{"material": "monolayer MoTe₂ on Bi(01-12)", "family": "contacts to monolayer semiconductors", "design": {"channel": "MoTe2", "contact": "Bi", "face": "(01-12)"}, "system": "monolayer MoTe₂ on Bi(01-12)", "channel": "MoTe₂", "contact": "Bi", "contact_structure": "arsenic type", "contact_face": "(01-12)", "method": "One unstrained sheet on a slab of the contact, relaxed in r²SCAN+rVV10 by our DFT code, with 0.1 eV of Gaussian smearing, from a structure that the learned potential PET-MAD had chosen and relaxed. The Fermi level and the electrostatic potential are from r²SCAN+rVV10 single points in our DFT code. The work of separation is from r²SCAN+rVV10 single points on the whole and its two parts, in our DFT code. The free sheet's HSE06 band edges, from our DFT code, with corrections for spin–orbit coupling and the k-mesh from r²SCAN+rVV10 in VASP 6.6.1 (our patched build), are placed by the electrostatic potential at the sheet's innermost atoms. The values are the cells' weighted mean.", "check_against_measurements": {"summary": "Against published spectra of 18 monolayers on clean conductors (such as those of Bruix et al.), hole barriers were 0.20 eV off (root mean square, and 0.64 at worst), and the change from one channel to another 0.13 eV off, while three monolayer transistors' electron barriers (Xing et al. and Liu et al.) were 0.16 to 0.63 eV under the calculated ones. The change from one contact to another is much less sure: in those spectra it was 0.23 eV off, no better than predicting no change (0.20), and in devices, mostly of thicker flakes that were calculated as one sheet, it was 0.34 eV off against 0.42, a gain that rests on one laboratory's series, with only 5 of 14 large calculated changes measured at half their size or more. One more measured contact gave no result, as its relaxation didn't settle. A later comparison, with one spectrum each of MoSSe, WSSe, PtTe₂, phosphorene, arsenene and PbI₂ (such as that of Sakano et al.), was worse: their hole barriers were 0.38 eV off (0.73 for phosphorene), and a change of channel 0.41 eV, against 0.73 for predicting none. Beyond those, only the dichalcogenides of Mo and W, PtSe₂, InSe and GaSe were compared. The other properties, the metallic compounds and most of the other contacts weren't.", "properties": {"electron barrier": {"bar": "missed, with an error of 0.23 eV in a change of contact in spectra, against 0.20 for predicting no change, though it met the bar in devices and, over all the spectra, for a change of channel", "least_change_taken_as_resolved": "0.45 eV"}, "hole barrier": {"bar": "missed, with an error of 0.23 eV in a change of contact in spectra, against 0.20 for predicting no change, though it met the bar in devices and, over all the spectra, for a change of channel", "least_change_taken_as_resolved": "0.45 eV"}}, "failed": {"a barrier's change between two contacts, against spectra": "an error in a change of 0.23 eV, against a bar of 0.40 and 0.20 for predicting no change, though it beat that against devices"}}, "limits": "This is an ideal, clean and static contact to an undoped sheet, unlike a metal that is evaporated straight onto one. The free sheet's edges are moved rigidly, which leaves out the contact's screening of the gap and the mixing of their states. Barriers read from transistors can be far lower. Only pure Fe, Co and Ni have spin, and no charge density wave is looked for, though a contact's free top layer can relax into one. The sheet can shift one thin slab's work function by up to about 0.3 eV.", "definitions": "The electron barrier is the sheet's conduction edge less the Fermi level, and the hole barrier the Fermi level less its valence edge. The spacing is between the two facing planes of atoms. The work of separation parts the two without letting either relax.", "free_sheet": {"structure": "2H", "lattice_A": [3.539, 3.539], "ionisation_energy_eV": 5.079, "electron_affinity_eV": 3.703}, "values": {"electron_barrier_eV": 0.489, "hole_barrier_eV": 0.887, "work_function_of_slab_underside_eV": 4.155, "vacuum_level_change_on_adding_sheet_eV": 0.038, "rigid_work_of_separation_J_per_m2": 0.356, "spacing_between_outer_planes_A": 3.542}, "cells": [{"contact_thickness": "6 planes", "contact_strains": [0.0054, -0.0029], "area_A2": 195.21, "weight": 0.5, "values": {"electron_barrier_eV": 0.67, "hole_barrier_eV": 0.706, "work_function_of_slab_underside_eV": 4.288, "vacuum_level_change_on_adding_sheet_eV": 0.089, "rigid_work_of_separation_J_per_m2": 0.353, "spacing_between_outer_planes_A": 3.622}, "largest_force_eV_per_A": 0.027, "structure_from_learned_potential": {"cell_A": [[-10.616, 0.0, 0.0], [-3.539, -18.388, 0.0], [0.0, 0.0, 27.622]], "symbols": ["Mo", "Te", "Te", "Mo", "Te", "Te", "Mo", "Te", "Te", "Mo", "Te", "Te", "Mo", "Te", "Te", "Mo", "Te", "Te", "Mo", "Te", "Te", "Mo", "Te", "Te", "Mo", "Te", "Te", "Mo", "Te", "Te", "Mo", "Te", "Te", "Mo", "Te", "Te", "Mo", "Te", "Te", "Mo", "Te", "Te", "Mo", "Te", "Te", "Mo", "Te", "Te", "Mo", "Te", "Te", "Mo", "Te", "Te", "Bi", "Bi", "Bi", "Bi", "Bi", "Bi", "Bi", "Bi", "Bi", "Bi", "Bi", "Bi", "Bi", "Bi", "Bi", "Bi", "Bi", "Bi", "Bi", "Bi", "Bi", "Bi", "Bi", "Bi", "Bi", "Bi", "Bi", "Bi", "Bi", "Bi", "Bi", "Bi", "Bi", "Bi", "Bi", "Bi", "Bi", "Bi", "Bi", "Bi", "Bi", "Bi", "Bi", "Bi", "Bi", "Bi", "Bi", "Bi", "Bi", "Bi", "Bi", "Bi", "Bi", "Bi"], "positions_A": [[-24.231, -32.107, 18.833], [-24.244, -30.058, 20.62], [-24.245, -30.068, 17.033], [-20.698, -32.105, 18.823], [-20.704, -30.062, 20.617], [-20.706, -30.061, 17.03], [-22.479, -29.038, 18.824], [-22.488, -26.981, 20.595], [-22.484, -27.006, 17.013], [-17.152, -32.107, 18.834], [-17.162, -30.061, 20.622], [-17.16, -30.073, 17.026], [-18.934, -29.044, 18.823], [-18.939, -26.989, 20.599], [-18.948, -27.014, 17.008], [-20.712, -25.976, 18.8], [-20.713, -23.924, 20.574], [-20.705, -23.944, 16.988], [-22.484, -22.911, 18.766], [-22.468, -20.876, 20.565], [-22.469, -20.866, 16.965], [-15.4, -29.036, 18.82], [-15.402, -26.983, 20.592], [-15.412, -27.012, 16.984], [-17.174, -25.977, 18.79], [-17.168, -23.927, 20.571], [-17.182, -23.943, 16.97], [-18.937, -22.91, 18.78], [-18.932, -20.871, 20.57], [-18.923, -20.872, 16.971], [-20.696, -19.848, 18.774], [-20.686, -17.823, 20.588], [-20.69, -17.796, 16.978], [-13.646, -25.969, 18.783], [-13.637, -23.923, 20.563], [-13.641, -23.935, 16.959], [-15.406, -22.908, 18.765], [-15.394, -20.875, 20.568], [-15.398, -20.856, 16.97], [-17.162, -19.843, 18.78], [-17.158, -17.815, 20.589], [-17.148, -17.789, 16.988], [-18.924, -16.782, 18.797], [-18.922, -14.754, 20.612], [-18.927, -14.726, 17.01], [-13.622, -19.851, 18.781], [-13.615, -17.821, 20.593], [-13.609, -17.792, 17.012], [-15.387, -16.781, 18.809], [-15.388, -14.749, 20.617], [-15.376, -14.729, 17.025], [-11.837, -16.787, 18.813], [-11.844, -14.754, 20.622], [-11.839, -14.736, 17.034], [-0.282, 0.134, 13.4], [-6.575, -1.869, 13.406], [-2.237, -3.928, 13.412], [-8.508, -5.986, 13.402], [-4.179, -7.981, 13.4], [-10.48, -10.05, 13.404], [-6.151, -12.118, 13.394], [-12.475, -14.121, 13.396], [-8.162, -16.196, 13.406], [-11.662, -17.044, 13.39], [-3.798, -0.709, 13.42], [-10.068, -2.777, 13.417], [-5.739, -4.778, 13.399], [-12.014, -6.829, 13.43], [-7.687, -8.904, 13.407], [-3.38, -10.906, 13.411], [-9.683, -12.972, 13.404], [-5.374, -15.046, 13.415], [-11.245, -17.255, 10.245], [-3.381, -0.91, 10.245], [-9.672, -2.954, 10.245], [-5.347, -4.997, 10.245], [-11.638, -7.04, 10.245], [-7.313, -9.083, 10.245], [-2.988, -11.126, 10.245], [-9.279, -13.169, 10.245], [-4.954, -15.212, 10.245], [-8.398, -16.093, 10.214], [-4.072, -18.136, 10.214], [-6.825, -1.791, 10.214], [-2.5, -3.834, 10.214], [-8.791, -5.877, 10.214], [-4.466, -7.92, 10.214], [-10.757, -9.964, 10.214], [-6.432, -12.007, 10.214], [-12.723, -14.05, 10.214], [-8.335, -16.123, 7.0], [-4.01, -18.166, 7.0], [-6.762, -1.821, 7.0], [-2.437, -3.864, 7.0], [-8.728, -5.907, 7.0], [-4.403, -7.95, 7.0], [-10.694, -9.993, 7.0], [-6.369, -12.036, 7.0], [-12.66, -14.08, 7.0], [-5.487, -14.96, 7.07], [-11.778, -17.003, 7.07], [-3.914, -0.658, 7.07], [-10.206, -2.701, 7.07], [-5.88, -4.745, 7.07], [-1.555, -6.788, 7.07], [-7.846, -8.831, 7.07], [-3.521, -10.874, 7.07], [-9.812, -12.917, 7.07]]}, "structure_after_dft": {"cell_A": [[-10.616, 0.0, 0.0], [-3.539, -18.388, 0.0], [0.0, 0.0, 27.622]], "symbols": ["Mo", "Te", "Te", "Mo", "Te", "Te", "Mo", "Te", "Te", "Mo", "Te", "Te", "Mo", "Te", "Te", "Mo", "Te", "Te", "Mo", "Te", "Te", "Mo", "Te", "Te", "Mo", "Te", "Te", "Mo", "Te", "Te", "Mo", "Te", "Te", "Mo", "Te", "Te", "Mo", "Te", "Te", "Mo", "Te", "Te", "Mo", "Te", "Te", "Mo", "Te", "Te", "Mo", "Te", "Te", "Mo", "Te", "Te", "Bi", "Bi", "Bi", "Bi", "Bi", "Bi", "Bi", "Bi", "Bi", "Bi", "Bi", "Bi", "Bi", "Bi", "Bi", "Bi", "Bi", "Bi", "Bi", "Bi", "Bi", "Bi", "Bi", "Bi", "Bi", "Bi", "Bi", "Bi", "Bi", "Bi", "Bi", "Bi", "Bi", "Bi", "Bi", "Bi", "Bi", "Bi", "Bi", "Bi", "Bi", "Bi", "Bi", "Bi", "Bi", "Bi", "Bi", "Bi", "Bi", "Bi", "Bi", "Bi", "Bi", "Bi"], "positions_A": [[-24.232, -32.104, 18.838], [-24.244, -30.06, 20.632], [-24.241, -30.063, 17.043], [-20.695, -32.109, 18.824], [-20.7, -30.064, 20.622], [-20.706, -30.06, 17.041], [-22.478, -29.038, 18.837], [-22.488, -26.982, 20.614], [-22.479, -27.006, 17.03], [-17.154, -32.108, 18.842], [-17.16, -30.06, 20.63], [-17.156, -30.074, 17.034], [-18.928, -29.047, 18.827], [-18.935, -26.991, 20.609], [-18.946, -27.01, 17.025], [-20.712, -25.977, 18.819], [-20.715, -23.922, 20.593], [-20.705, -23.947, 17.006], [-22.479, -22.912, 18.779], [-22.469, -20.872, 20.576], [-22.472, -20.866, 16.978], [-15.395, -29.04, 18.829], [-15.401, -26.983, 20.604], [-15.405, -27.011, 17.003], [-17.171, -25.976, 18.802], [-17.168, -23.927, 20.589], [-17.181, -23.941, 16.99], [-18.939, -22.914, 18.798], [-18.935, -20.869, 20.586], [-18.927, -20.874, 16.992], [-20.698, -19.848, 18.783], [-20.687, -17.819, 20.595], [-20.69, -17.798, 16.991], [-13.638, -25.973, 18.798], [-13.636, -23.92, 20.577], [-13.641, -23.936, 16.981], [-15.409, -22.907, 18.781], [-15.396, -20.872, 20.584], [-15.402, -20.858, 16.99], [-17.164, -19.843, 18.796], [-17.162, -17.811, 20.601], [-17.149, -17.792, 17.005], [-18.925, -16.782, 18.801], [-18.922, -14.752, 20.616], [-18.929, -14.726, 17.018], [-13.625, -19.851, 18.79], [-13.615, -17.82, 20.602], [-13.619, -17.793, 17.023], [-15.387, -16.782, 18.82], [-15.391, -14.746, 20.625], [-15.377, -14.733, 17.035], [-11.84, -16.79, 18.816], [-11.843, -14.755, 20.627], [-11.845, -14.732, 17.048], [-0.271, 0.13, 13.391], [-6.573, -1.89, 13.392], [-2.235, -3.942, 13.403], [-8.518, -5.987, 13.389], [-4.189, -8.01, 13.391], [-10.488, -10.073, 13.391], [-6.16, -12.123, 13.384], [-12.46, -14.157, 13.387], [-8.152, -16.208, 13.394], [-11.651, -17.073, 13.317], [-3.798, -0.726, 13.328], [-10.074, -2.782, 13.327], [-5.749, -4.797, 13.316], [-12.03, -6.848, 13.335], [-7.707, -8.904, 13.317], [-3.386, -10.93, 13.325], [-9.678, -12.988, 13.318], [-5.37, -15.046, 13.326], [-11.245, -17.255, 10.198], [-3.381, -0.91, 10.198], [-9.672, -2.954, 10.198], [-5.347, -4.997, 10.198], [-11.638, -7.04, 10.198], [-7.313, -9.083, 10.198], [-2.988, -11.126, 10.198], [-9.279, -13.169, 10.198], [-4.954, -15.212, 10.198], [-8.398, -16.093, 10.231], [-4.072, -18.136, 10.231], [-6.825, -1.791, 10.231], [-2.5, -3.834, 10.231], [-8.791, -5.877, 10.231], [-4.466, -7.92, 10.231], [-10.757, -9.964, 10.231], [-6.432, -12.007, 10.231], [-12.723, -14.05, 10.231], [-8.335, -16.123, 7.084], [-4.01, -18.166, 7.084], [-6.762, -1.821, 7.084], [-2.437, -3.864, 7.084], [-8.728, -5.907, 7.084], [-4.403, -7.95, 7.084], [-10.694, -9.993, 7.084], [-6.369, -12.036, 7.084], [-12.66, -14.08, 7.084], [-5.487, -14.96, 7.043], [-11.778, -17.003, 7.043], [-3.914, -0.658, 7.043], [-10.206, -2.701, 7.043], [-5.88, -4.745, 7.043], [-1.555, -6.788, 7.043], [-7.846, -8.831, 7.043], [-3.521, -10.874, 7.043], [-9.812, -12.917, 7.043]]}}, {"contact_thickness": "8 planes", "contact_strains": [0.0054, -0.0029], "area_A2": 195.21, "weight": 0.5, "values": {"electron_barrier_eV": 0.308, "hole_barrier_eV": 1.068, "work_function_of_slab_underside_eV": 4.022, "vacuum_level_change_on_adding_sheet_eV": -0.013, "rigid_work_of_separation_J_per_m2": 0.359, "spacing_between_outer_planes_A": 3.462}, "largest_force_eV_per_A": 0.027, "structure_from_learned_potential": {"cell_A": [[-10.616, 0.0, 0.0], [-3.539, -18.388, 0.0], [0.0, 0.0, 30.864]], "symbols": ["Mo", "Te", "Te", "Mo", "Te", "Te", "Mo", "Te", "Te", "Mo", "Te", "Te", "Mo", "Te", "Te", "Mo", "Te", "Te", "Mo", "Te", "Te", "Mo", "Te", "Te", "Mo", "Te", "Te", "Mo", "Te", "Te", "Mo", "Te", "Te", "Mo", "Te", "Te", "Mo", "Te", "Te", "Mo", "Te", "Te", "Mo", "Te", "Te", "Mo", "Te", "Te", "Mo", "Te", "Te", "Mo", "Te", "Te", "Bi", "Bi", "Bi", "Bi", "Bi", "Bi", "Bi", "Bi", "Bi", "Bi", "Bi", "Bi", "Bi", "Bi", "Bi", "Bi", "Bi", "Bi", "Bi", "Bi", "Bi", "Bi", "Bi", "Bi", "Bi", "Bi", "Bi", "Bi", "Bi", "Bi", "Bi", "Bi", "Bi", "Bi", "Bi", "Bi", "Bi", "Bi", "Bi", "Bi", "Bi", "Bi", "Bi", "Bi", "Bi", "Bi", "Bi", "Bi", "Bi", "Bi", "Bi", "Bi", "Bi", "Bi", "Bi", "Bi", "Bi", "Bi", "Bi", "Bi", "Bi", "Bi", "Bi", "Bi", "Bi", "Bi", "Bi", "Bi", "Bi", "Bi", "Bi", "Bi"], "positions_A": [[-21.786, -27.201, 22.044], [-21.786, -25.169, 23.851], [-21.788, -25.15, 20.256], [-18.254, -27.195, 22.035], [-18.255, -25.167, 23.846], [-18.25, -25.139, 20.247], [-20.022, -24.132, 22.06], [-20.033, -22.093, 23.858], [-20.032, -22.085, 20.268], [-14.715, -27.199, 22.046], [-14.713, -25.166, 23.852], [-14.703, -25.145, 20.264], [-16.486, -24.134, 22.065], [-16.491, -22.094, 23.863], [-16.487, -22.086, 20.278], [-18.266, -21.066, 22.071], [-18.275, -19.017, 23.852], [-18.274, -19.027, 20.269], [-20.05, -17.997, 22.049], [-20.044, -15.949, 23.829], [-20.045, -15.961, 20.232], [-12.94, -24.134, 22.069], [-12.946, -22.094, 23.864], [-12.949, -22.096, 20.268], [-14.718, -21.071, 22.074], [-14.725, -19.021, 23.854], [-14.733, -19.039, 20.262], [-16.5, -18.006, 22.06], [-16.498, -15.953, 23.833], [-16.499, -15.979, 20.243], [-18.271, -14.94, 22.032], [-18.258, -12.898, 23.82], [-18.259, -12.904, 20.222], [-11.187, -21.063, 22.064], [-11.194, -19.017, 23.848], [-11.198, -19.032, 20.246], [-12.962, -18.002, 22.049], [-12.961, -15.952, 23.827], [-12.967, -15.97, 20.228], [-14.73, -14.938, 22.03], [-14.722, -12.895, 23.816], [-14.721, -12.9, 20.218], [-16.49, -11.875, 22.022], [-16.48, -9.842, 23.825], [-16.482, -9.827, 20.222], [-11.196, -14.934, 22.027], [-11.188, -12.893, 23.818], [-11.186, -12.889, 20.222], [-12.955, -11.868, 22.023], [-12.95, -9.838, 23.826], [-12.941, -9.816, 20.227], [-9.412, -11.879, 22.03], [-9.404, -9.843, 23.831], [-9.401, -9.828, 20.244], [-0.213, 0.138, 16.611], [-6.491, -1.938, 16.616], [-2.182, -3.979, 16.603], [-8.493, -6.005, 16.61], [-4.165, -8.07, 16.609], [-10.448, -10.105, 16.613], [-6.12, -12.13, 16.612], [-12.4, -14.189, 16.612], [-8.06, -16.238, 16.616], [-11.532, -17.116, 16.633], [-3.654, -0.79, 16.619], [-9.973, -2.8, 16.633], [-5.652, -4.875, 16.624], [-11.954, -6.923, 16.628], [-7.626, -8.938, 16.625], [-3.296, -10.993, 16.634], [-9.575, -13.043, 16.633], [-5.243, -15.058, 16.628], [-11.245, -17.255, 13.592], [-3.381, -0.91, 13.592], [-9.672, -2.954, 13.592], [-5.347, -4.997, 13.592], [-11.638, -7.04, 13.592], [-7.313, -9.083, 13.592], [-2.988, -11.126, 13.592], [-9.279, -13.169, 13.592], [-4.954, -15.212, 13.592], [-8.398, -16.093, 13.575], [-4.072, -18.136, 13.575], [-6.825, -1.791, 13.575], [-2.5, -3.834, 13.575], [-8.791, -5.877, 13.575], [-4.466, -7.92, 13.575], [-10.757, -9.964, 13.575], [-6.432, -12.007, 13.575], [-12.723, -14.05, 13.575], [-8.335, -16.123, 10.04], [-4.01, -18.166, 10.04], [-6.762, -1.821, 10.04], [-2.437, -3.864, 10.04], [-8.728, -5.907, 10.04], [-4.403, -7.95, 10.04], [-10.694, -9.993, 10.04], [-6.369, -12.036, 10.04], [-12.66, -14.08, 10.04], [-5.487, -14.96, 10.045], [-11.778, -17.003, 10.045], [-3.914, -0.658, 10.045], [-10.206, -2.701, 10.045], [-5.88, -4.745, 10.045], [-1.555, -6.788, 10.045], [-7.846, -8.831, 10.045], [-3.521, -10.874, 10.045], [-9.812, -12.917, 10.045], [-5.424, -14.99, 7.023], [-11.716, -17.033, 7.023], [-3.852, -0.688, 7.023], [-10.143, -2.731, 7.023], [-5.818, -4.774, 7.023], [-1.492, -6.817, 7.023], [-7.784, -8.86, 7.023], [-3.458, -10.904, 7.023], [-9.75, -12.947, 7.023], [-13.194, -13.827, 7.0], [-8.868, -15.87, 7.0], [-4.543, -17.914, 7.0], [-7.296, -1.569, 7.0], [-2.97, -3.612, 7.0], [-9.262, -5.655, 7.0], [-4.936, -7.698, 7.0], [-11.228, -9.741, 7.0], [-6.902, -11.784, 7.0]]}, "structure_after_dft": {"cell_A": [[-10.616, 0.0, 0.0], [-3.539, -18.388, 0.0], [0.0, 0.0, 30.864]], "symbols": ["Mo", "Te", "Te", "Mo", "Te", "Te", "Mo", "Te", "Te", "Mo", "Te", "Te", "Mo", "Te", "Te", "Mo", "Te", "Te", "Mo", "Te", "Te", "Mo", "Te", "Te", "Mo", "Te", "Te", "Mo", "Te", "Te", "Mo", "Te", "Te", "Mo", "Te", "Te", "Mo", "Te", "Te", "Mo", "Te", "Te", "Mo", "Te", "Te", "Mo", "Te", "Te", "Mo", "Te", "Te", "Mo", "Te", "Te", "Bi", "Bi", "Bi", "Bi", "Bi", "Bi", "Bi", "Bi", "Bi", "Bi", "Bi", "Bi", "Bi", "Bi", "Bi", "Bi", "Bi", "Bi", "Bi", "Bi", "Bi", "Bi", "Bi", "Bi", "Bi", "Bi", "Bi", "Bi", "Bi", "Bi", "Bi", "Bi", "Bi", "Bi", "Bi", "Bi", "Bi", "Bi", "Bi", "Bi", "Bi", "Bi", "Bi", "Bi", "Bi", "Bi", "Bi", "Bi", "Bi", "Bi", "Bi", "Bi", "Bi", "Bi", "Bi", "Bi", "Bi", "Bi", "Bi", "Bi", "Bi", "Bi", "Bi", "Bi", "Bi", "Bi", "Bi", "Bi", "Bi", "Bi", "Bi", "Bi"], "positions_A": [[-21.786, -27.204, 22.02], [-21.773, -25.184, 23.853], [-21.792, -25.136, 20.258], [-18.251, -27.193, 22.018], [-18.25, -25.17, 23.837], [-18.251, -25.136, 20.236], [-20.019, -24.133, 22.056], [-20.029, -22.098, 23.869], [-20.034, -22.073, 20.289], [-14.709, -27.198, 22.043], [-14.718, -25.168, 23.858], [-14.687, -25.136, 20.285], [-16.482, -24.133, 22.053], [-16.483, -22.098, 23.859], [-16.491, -22.087, 20.263], [-18.26, -21.073, 22.078], [-18.282, -19.012, 23.855], [-18.282, -19.035, 20.298], [-20.058, -17.994, 22.046], [-20.051, -15.934, 23.811], [-20.043, -15.974, 20.205], [-12.929, -24.139, 22.09], [-12.952, -22.089, 23.875], [-12.936, -22.11, 20.292], [-14.718, -21.075, 22.061], [-14.721, -19.021, 23.846], [-14.738, -19.042, 20.248], [-16.499, -18.014, 22.061], [-16.508, -15.945, 23.821], [-16.51, -15.996, 20.246], [-18.277, -14.941, 22.007], [-18.263, -12.892, 23.791], [-18.256, -12.901, 20.194], [-11.184, -21.062, 22.081], [-11.202, -19.003, 23.851], [-11.193, -19.046, 20.244], [-12.964, -18.007, 22.03], [-12.964, -15.948, 23.806], [-12.98, -15.972, 20.215], [-14.738, -14.94, 22.014], [-14.727, -12.892, 23.8], [-14.723, -12.907, 20.198], [-16.487, -11.878, 21.996], [-16.48, -9.846, 23.804], [-16.476, -9.824, 20.207], [-11.2, -14.938, 21.996], [-11.191, -12.892, 23.788], [-11.203, -12.889, 20.206], [-12.964, -11.866, 22.002], [-12.952, -9.839, 23.816], [-12.932, -9.805, 20.224], [-9.414, -11.879, 21.994], [-9.398, -9.852, 23.812], [-9.415, -9.819, 20.224], [-0.196, 0.133, 16.43], [-6.484, -1.95, 16.437], [-2.174, -3.982, 16.43], [-8.482, -6.024, 16.434], [-4.173, -8.079, 16.423], [-10.441, -10.121, 16.43], [-6.13, -12.14, 16.422], [-12.393, -14.198, 16.429], [-8.053, -16.242, 16.432], [-11.53, -17.117, 16.793], [-3.658, -0.792, 16.762], [-9.982, -2.791, 16.774], [-5.656, -4.887, 16.781], [-11.982, -6.93, 16.768], [-7.64, -8.948, 16.783], [-3.326, -11.0, 16.788], [-9.583, -13.054, 16.782], [-5.253, -15.047, 16.775], [-11.245, -17.255, 13.747], [-3.381, -0.91, 13.747], [-9.672, -2.954, 13.747], [-5.347, -4.997, 13.747], [-11.638, -7.04, 13.747], [-7.313, -9.083, 13.747], [-2.988, -11.126, 13.747], [-9.279, -13.169, 13.747], [-4.954, -15.212, 13.747], [-8.398, -16.093, 13.392], [-4.072, -18.136, 13.392], [-6.825, -1.791, 13.392], [-2.5, -3.834, 13.392], [-8.791, -5.877, 13.392], [-4.466, -7.92, 13.392], [-10.757, -9.964, 13.392], [-6.432, -12.007, 13.392], [-12.723, -14.05, 13.392], [-8.335, -16.123, 9.873], [-4.01, -18.166, 9.873], [-6.762, -1.821, 9.873], [-2.437, -3.864, 9.873], [-8.728, -5.907, 9.873], [-4.403, -7.95, 9.873], [-10.694, -9.993, 9.873], [-6.369, -12.036, 9.873], [-12.66, -14.08, 9.873], [-5.487, -14.96, 10.26], [-11.778, -17.003, 10.26], [-3.914, -0.658, 10.26], [-10.206, -2.701, 10.26], [-5.88, -4.745, 10.26], [-1.555, -6.788, 10.26], [-7.846, -8.831, 10.26], [-3.521, -10.874, 10.26], [-9.812, -12.917, 10.26], [-5.424, -14.99, 7.246], [-11.716, -17.033, 7.246], [-3.852, -0.688, 7.246], [-10.143, -2.731, 7.246], [-5.818, -4.774, 7.246], [-1.492, -6.817, 7.246], [-7.784, -8.86, 7.246], [-3.458, -10.904, 7.246], [-9.75, -12.947, 7.246], [-13.194, -13.827, 6.835], [-8.868, -15.87, 6.835], [-4.543, -17.914, 6.835], [-7.296, -1.569, 6.835], [-2.97, -3.612, 6.835], [-9.262, -5.655, 6.835], [-4.936, -7.698, 6.835], [-11.228, -9.741, 6.835], [-6.902, -11.784, 6.835]]}}], "notes_on_the_results": {"notes": ["in the first cell, the slab no longer has its crystal's structure, since two of its planes that were built 0.21 Å apart are now nearly level (0.03 Å apart)", "in the second cell, the slab no longer has its crystal's structure, since two of its planes that were built 0.21 Å apart have changed places, and lie 0.39 Å apart"]}, "run_times": ["starting structure from the learned potential PET-MAD, 2 runs (108 to 126 atoms): 28 to 31 s each on 16 vCPUs (Intel Xeon).", "r²SCAN+rVV10 relaxation in our DFT code, 2 runs (108 to 126 atoms): 1,033 to 1,841 s each on 60 vCPUs (AMD EPYC).", "r²SCAN+rVV10 single point in our DFT code, 2 runs (108 to 126 atoms): 176 to 267 s each on 60 vCPUs (AMD EPYC).", "r²SCAN+rVV10 single points on the whole and its two parts in our DFT code (108 atoms): 308 s on 60 vCPUs (AMD EPYC).", "r²SCAN+rVV10 single points on the whole and its two parts in our DFT code (126 atoms): 327 s on 60 vCPUs (AMD EPYC)."]}